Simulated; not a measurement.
{"material": "amorphous Al₀.₉Hf₀.₁O₁.₅₅ on monolayer MoTe₂", "family": "amorphous insulators on monolayer channels", "design": {"channel": "MoTe2", "host": "Al", "guest": "Hf", "share": 0.1, "nitrogen": 0}, "what": "one periodic stack of amorphous Al₀.₉Hf₀.₁O₁.₅₅ and monolayer MoTe₂, with two interfaces", "formula": "Al58Hf6Mo12H8O103Te24", "method": "A stack is periodic, with one perfect trigonal prismatic sheet of 12 formula units between the two faces of a film of the insulator. The film was melted and quenched alone by the learned potential PET-MAD, with every mass set to 25 u, and four hydrogens on each face, which extra anions balance (two H₂O in an oxide). Restraints kept it within 21 Å, the anions apart, and each hydrogen on an anion near its face. That potential, with D3's dispersion, laid the sheet on the film and set the stack's height. Then r²SCAN+rVV10 relaxed its atoms for up to about eight steps at Γ, and r²SCAN at one other k-point lined up the sheet and the film's middle by the potentials at their atoms. The insulator's edges are medians over 6 cells of the glass alone, which PET-MAD quenched and r²SCAN relaxed. They are from PBE0 with 1/ε∞ of exact exchange, in one snapshot of PET-MAD's zero-point and 300 K vibrations. The sheet is cut from the 2H crystal, as r²SCAN+rVV10 relaxes that. Its edges are the free sheet's in HSE06, each moved as spin–orbit coupling moves r²SCAN's. The code is our DFT code, but for the crystal, the spin–orbit shifts and the glass's ε∞, which are VASP's.", "check_against_measurements": {"summary": "This method failed its check, against 20 barriers for holes by photoemission on MoS₂ and WS₂ of one or more layers. A change of insulator was 1.31 eV off (root mean square), where 0.5 was allowed and predicting no change gives 1.28. The values were 1.0 eV off, and the worst, one each of TiO₂ and ZnO, 2.5 eV. Three changes of channel on silica were 0.95 eV off, against 0.57. Six conduction edges by internal photoemission were from 0.4 eV too low to 1.4 eV too high. These figures are from before hydrogen was tethered to the anions in the melt. The channel's gap, which the barrier for electrons subtracts, is unchecked, as are the density, the permittivity and the bonds.", "properties": {}}, "caveats": ["The barriers rest on the dipoles of the film's faces, which the potential and the assumed amount of hydrogen set, and the standard errors leave that out. The potential feels no long-range field, and nothing keeps a film unpolarised. So a stack's barriers are for the film's middle, between faces whose own can differ by 2 eV. An insulator that is grown on a sheet may meet it quite differently, and its screening of the sheet's gap isn't included.", "A stack has a gap if r²SCAN gives it over 0.3 eV at its one k-point. The others are averaged in, and the mean is unsound if they are the majority.", "By our own rule, a cell is partly crystallised if its cations' strongest Bragg peak is over half a perfect crystal's. Glassy ones have 0.15 to 0.4 of it, and some lie between.", "The hybrid's gaps of these glasses can miss those of real films by about 2 eV either way. Silica's is 9.9 eV against a measured 8.9 (Afanas'ev and Stesmans, 2000).", "The quick quench leaves defects in some films, such as molecules of water, or silicon with under four anions."], "this_stack": {"electron_barrier_ev": 1.69, "hole_barrier_ev": 4.044, "r2scan_gap_at_one_k_point_ev": 1.532}, "mean_of_all_stacks": {"electron_barrier_ev": 1.473, "hole_barrier_ev": 4.26, "percent_with_a_gap": 100.0}, "partly_crystallised": false, "strongest_bragg_peak_of_the_cations": 0.219, "closest_pair_across_without_hydrogen": {"atoms": "Te–O", "angstrom": 3.23}, "hydrogens_on_no_anion": 0, "oxygens_with_two_or_more_hydrogens": 0, "quench_ps": 14.4, "structure_from_learned_potential": {"lattice_angstrom": [[12.271, 0.0, 0.0], [-6.135, 10.627, 0.0], [0.0, 0.0, 26.196]], "sites_fractional": [["Mo", 0.1667, 0.6407, 0.0661], ["Te", 0.8334, 0.3068, 0.9975], ["Te", 0.831, 0.3076, 0.1351], ["Mo", 0.3322, 0.9745, 0.0655], ["Te", 0.0003, 0.6406, 0.997], ["Te", 0.9996, 0.6413, 0.1338], ["Mo", 0.1655, 0.141, 0.0657], ["Te", 0.8335, 0.8089, 0.9961], ["Te", 0.8323, 0.8076, 0.1333], ["Mo", 0.3341, 0.4747, 0.0665], ["Te", 0.9993, 0.1418, 0.9973], ["Te", 0.9991, 0.1389, 0.1352], ["Mo", 0.4998, 0.8081, 0.0652], ["Te", 0.164, 0.4687, 0.0], ["Te", 0.1665, 0.4743, 0.1352], ["Mo", 0.4993, 0.3077, 0.0652], ["Te", 0.1657, 0.9745, 0.9968], ["Te", 0.1656, 0.9744, 0.1339], ["Mo", 0.666, 0.6416, 0.0643], ["Te", 0.3321, 0.3081, 0.9971], ["Te", 0.333, 0.3072, 0.1344], ["Mo", 0.8332, 0.9752, 0.0654], ["Te", 0.4976, 0.6405, 0.9964], ["Te", 0.5022, 0.643, 0.1336], ["Mo", 0.6659, 0.1413, 0.0657], ["Te", 0.3325, 0.8076, 0.997], ["Te", 0.3336, 0.8081, 0.1341], ["Mo", 0.8328, 0.474, 0.0654], ["Te", 0.4991, 0.1402, 0.9967], ["Te", 0.4988, 0.1412, 0.1338], ["Mo", 0.9998, 0.8082, 0.0653], ["Te", 0.6659, 0.4738, 0.9962], ["Te", 0.666, 0.4756, 0.1331], ["Mo", 0.9972, 0.3048, 0.0677], ["Te", 0.6663, 0.975, 0.9967], ["Te", 0.6663, 0.9747, 0.1341], ["O", 0.8993, 0.4744, 0.7216], ["O", 0.0615, 0.9924, 0.3895], ["Al", 0.6491, 0.2375, 0.4557], ["O", 0.7917, 0.1961, 0.674], ["Hf", 0.2845, 0.4189, 0.5659], ["O", 0.3232, 0.6088, 0.8042], ["O", 0.5251, 0.1169, 0.5017], ["Al", 0.9384, 0.1251, 0.3037], ["Al", 0.9415, 0.9423, 0.4366], ["O", 0.6138, 0.6171, 0.6687], ["O", 0.8563, 0.5123, 0.3251], ["O", 0.7582, 0.3412, 0.506], ["Al", 0.2859, 0.2289, 0.6678], ["O", 0.4628, 0.4919, 0.7679], ["O", 0.6756, 0.3514, 0.6635], ["O", 0.2042, 0.7222, 0.5727], ["O", 0.3122, 0.2087, 0.7787], ["O", 0.8732, 0.8544, 0.6651], ["Al", 0.6142, 0.5974, 0.5997], ["Al", 0.8933, 0.3475, 0.5312], ["O", 0.5448, 0.6678, 0.4776], ["O", 0.896, 0.3856, 0.5957], ["Al", 0.4555, 0.1666, 0.3526], ["O", 0.2361, 0.3219, 0.6356], ["O", 0.9022, 0.0009, 0.5712], ["O", 0.2869, 0.8926, 0.4072], ["O", 0.4944, 0.1586, 0.4165], ["Al", 0.8545, 0.0523, 0.5203], ["O", 0.6309, 0.9251, 0.6748], ["O", 0.1395, 0.4676, 0.3313], ["O", 0.058, 0.0783, 0.3059], ["Al", 0.2537, 0.8503, 0.7918], ["Hf", 0.4408, 0.8981, 0.3628], ["Al", 0.9439, 0.9226, 0.3361], ["O", 0.6704, 0.547, 0.3744], ["Al", 0.1683, 0.1334, 0.3573], ["O", 0.6656, 0.0179, 0.7724], ["Al", 0.8649, 0.6101, 0.6008], ["Al", 0.0879, 0.3404, 0.3704], ["O", 0.1615, 0.7358, 0.8388], ["O", 0.6033, 0.3326, 0.7524], ["O", 0.9208, 0.0668, 0.4563], ["Al", 0.5238, 0.238, 0.6912], ["Al", 0.1011, 0.7865, 0.5936], ["O", 0.4874, 0.1071, 0.807], ["O", 0.8933, 0.211, 0.5123], ["O", 0.0468, 0.5174, 0.8052], ["O", 0.696, 0.9374, 0.499], ["Al", 0.7445, 0.7041, 0.3587], ["O", 0.5827, 0.306, 0.3206], ["O", 0.0176, 0.9793, 0.7678], ["O", 0.6297, 0.9303, 0.3804], ["O", 0.8536, 0.0524, 0.8317], ["Al", 0.7678, 0.2951, 0.6332], ["Al", 0.9582, 0.6617, 0.3461], ["O", 0.7646, 0.8201, 0.7553], ["O", 0.7024, 0.5242, 0.5828], ["Al", 0.4141, 0.5421, 0.4527], ["O", 0.1172, 0.7064, 0.3452], ["Hf", 0.3387, 0.7004, 0.7238], ["Al", 0.975, 0.99, 0.7017], ["O", 0.4412, 0.0337, 0.3248], ["Al", 0.0046, 0.4242, 0.7464], ["O", 0.5507, 0.8885, 0.2915], ["Al", 0.1978, 0.6048, 0.8374], ["O", 0.5021, 0.3071, 0.8373], ["O", 0.7359, 0.1538, 0.4363], ["O", 0.4383, 0.3476, 0.6949], ["O", 0.6959, 0.7525, 0.5732], ["Al", 0.1416, 0.93, 0.5056], ["O", 0.9445, 0.775, 0.5859], ["O", 0.273, 0.2765, 0.5274], ["O", 0.9772, 0.8738, 0.4871], ["Al", 0.7445, 0.6683, 0.813], ["Al", 0.1804, 0.0641, 0.7585], ["Hf", 0.0495, 0.6692, 0.699], ["Al", 0.1416, 0.752, 0.4211], ["Al", 0.4807, 0.6291, 0.8003], ["O", 0.5218, 0.7401, 0.7489], ["O", 0.2095, 0.5815, 0.9011], ["Hf", 0.3998, 0.2354, 0.5077], ["O", 0.3482, 0.7166, 0.3429], ["O", 0.7282, 0.2354, 0.8373], ["O", 0.0473, 0.479, 0.5195], ["Al", 0.6229, 0.4734, 0.4382], ["Al", 0.2838, 0.9904, 0.6273], ["Al", 0.184, 0.4406, 0.6682], ["Al", 0.0011, 0.6382, 0.8133], ["O", 0.6065, 0.6516, 0.8382], ["Al", 0.5097, 0.1055, 0.5678], ["O", 0.1745, 0.4838, 0.6037], ["O", 0.2768, 0.495, 0.4924], ["Al", 0.6636, 0.8875, 0.7344], ["Al", 0.8782, 0.9439, 0.801], ["O", 0.0117, 0.6193, 0.6205], ["Al", 0.8577, 0.8551, 0.5954], ["Al", 0.1421, 0.4969, 0.4671], ["Al", 0.7147, 0.4334, 0.3534], ["O", 0.5753, 0.3794, 0.4979], ["O", 0.5417, 0.0987, 0.7047], ["Al", 0.4641, 0.3518, 0.7765], ["Al", 0.7693, 0.7081, 0.7024], ["O", 0.7294, 0.5892, 0.7533], ["O", 0.9416, 0.1961, 0.3636], ["O", 0.8349, 0.6172, 0.6704], ["O", 0.9692, 0.6909, 0.4138], ["Al", 0.1873, 0.6143, 0.3557], ["Al", 0.9067, 0.1963, 0.7121], ["O", 0.2834, 0.0531, 0.4791], ["O", 0.2432, 0.9856, 0.7931], ["Hf", 0.4316, 0.6051, 0.318], ["O", 0.8282, 0.9613, 0.3067], ["Al", 0.363, 0.1327, 0.8286], ["O", 0.053, 0.3267, 0.7014], ["O", 0.4836, 0.9331, 0.4418], ["O", 0.2976, 0.0985, 0.8887], ["O", 0.4035, 0.8688, 0.778], ["O", 0.9864, 0.7143, 0.7604], ["O", 0.643, 0.1502, 0.6051], ["Al", 0.3977, 0.0138, 0.4518], ["O", 0.1712, 0.6194, 0.4248], ["Al", 0.9036, 0.2002, 0.4368], ["Al", 0.088, 0.5552, 0.5805], ["O", 0.4215, 0.4427, 0.3131], ["O", 0.9348, 0.2092, 0.2527], ["O", 0.1571, 0.8494, 0.6565], ["Al", 0.791, 0.1457, 0.8114], ["Al", 0.6378, 0.0632, 0.6627], ["O", 0.4719, 0.7868, 0.5557], ["O", 0.2072, 0.7568, 0.738], ["O", 0.1443, 0.0971, 0.6942], ["O", 0.3328, 0.2013, 0.3562], ["O", 0.901, 0.2649, 0.7703], ["Al", 0.6435, 0.9847, 0.4439], ["O", 0.3601, 0.5305, 0.3898], ["O", 0.1137, 0.7809, 0.4867], ["O", 0.8772, 0.0467, 0.7175], ["O", 0.4586, 0.5139, 0.582], ["O", 0.0395, 0.3573, 0.4327], ["O", 0.624, 0.7209, 0.3274], ["Al", 0.7549, 0.4755, 0.7142], ["Al", 0.6717, 0.8839, 0.3252], ["O", 0.1911, 0.2809, 0.3775], ["O", 0.4325, 0.1931, 0.5746], ["Al", 0.5231, 0.0188, 0.7651], ["Al", 0.6134, 0.2629, 0.8157], ["Al", 0.4674, 0.5115, 0.6999], ["O", 0.3947, 0.6328, 0.2476], ["O", 0.8616, 0.8191, 0.8432], ["O", 0.8224, 0.8463, 0.3934], ["O", 0.4014, 0.9632, 0.5986], ["O", 0.9021, 0.5851, 0.5336], ["O", 0.1378, 0.5506, 0.7045], ["Al", 0.7354, 0.4765, 0.521], ["Al", 0.3663, 0.7997, 0.5931], ["Al", 0.5925, 0.7789, 0.5269], ["O", 0.3581, 0.1299, 0.6662], ["O", 0.8474, 0.5927, 0.8423], ["Al", 0.9291, 0.6947, 0.4799], ["O", 0.3647, 0.7649, 0.6572], ["O", 0.6878, 0.3722, 0.4148], ["O", 0.3392, 0.5342, 0.6925], ["O", 0.1814, 0.9494, 0.571], ["O", 0.7552, 0.5935, 0.4727], ["O", 0.8946, 0.7604, 0.3232], ["Al", 0.3608, 0.3731, 0.3723], ["O", 0.4502, 0.4138, 0.4323], ["H", 0.5077, 0.8449, 0.2608], ["H", 0.943, 0.2902, 0.2588], ["H", 0.325, 0.58, 0.2259], ["H", 0.5594, 0.3242, 0.2879], ["H", 0.8398, 0.8235, 0.8782], ["H", 0.3322, 0.1717, 0.9102], ["H", 0.1818, 0.6281, 0.9215], ["H", 0.8258, 0.5548, 0.8757]]}, "structure_after_r2scan": {"lattice_angstrom": [[12.271, 0.0, 0.0], [-6.135, 10.627, 0.0], [0.0, 0.0, 26.196]], "sites_fractional": [["Mo", 0.1794, 0.5882, 0.0733], ["Te", 0.8464, 0.2541, 0.0046], ["Te", 0.8435, 0.2549, 0.1418], ["Mo", 0.3458, 0.9229, 0.0729], ["Te", 0.0127, 0.5886, 0.0048], ["Te", 0.0122, 0.5878, 0.1418], ["Mo", 0.1774, 0.0873, 0.0739], ["Te", 0.8462, 0.7559, 0.0046], ["Te", 0.8457, 0.7545, 0.1417], ["Mo", 0.3476, 0.4229, 0.0745], ["Te", 0.0123, 0.0885, 0.0048], ["Te", 0.0114, 0.0871, 0.1432], ["Mo", 0.5125, 0.754, 0.0734], ["Te", 0.1792, 0.4188, 0.0061], ["Te", 0.1786, 0.4213, 0.1425], ["Mo", 0.5131, 0.2541, 0.0733], ["Te", 0.1786, 0.9221, 0.0044], ["Te", 0.1788, 0.921, 0.1422], ["Mo", 0.6788, 0.5882, 0.0727], ["Te", 0.3455, 0.2555, 0.0062], ["Te", 0.3463, 0.2542, 0.1425], ["Mo", 0.8464, 0.9224, 0.0735], ["Te", 0.5114, 0.5877, 0.0043], ["Te", 0.5154, 0.5894, 0.1426], ["Mo", 0.6778, 0.0882, 0.073], ["Te", 0.3462, 0.7552, 0.0046], ["Te", 0.3461, 0.7567, 0.1415], ["Mo", 0.8457, 0.4215, 0.0728], ["Te", 0.5121, 0.0883, 0.0038], ["Te", 0.5121, 0.0879, 0.1422], ["Mo", 0.0129, 0.7551, 0.0732], ["Te", 0.6788, 0.4211, 0.0041], ["Te", 0.6796, 0.4219, 0.1416], ["Mo", 0.0111, 0.2529, 0.0745], ["Te", 0.6789, 0.9212, 0.0047], ["Te", 0.6787, 0.9218, 0.1419], ["O", 0.8959, 0.4841, 0.7193], ["O", 0.0593, 0.0053, 0.3885], ["Al", 0.6475, 0.2509, 0.4533], ["O", 0.7875, 0.209, 0.6725], ["Hf", 0.2829, 0.4304, 0.564], ["O", 0.3218, 0.6217, 0.8045], ["O", 0.5239, 0.1294, 0.4993], ["Al", 0.9423, 0.1402, 0.3016], ["Al", 0.9382, 0.9534, 0.435], ["O", 0.6103, 0.6269, 0.6674], ["O", 0.8534, 0.5256, 0.3226], ["O", 0.7582, 0.3547, 0.5031], ["Al", 0.2834, 0.2399, 0.666], ["O", 0.458, 0.5014, 0.767], ["O", 0.6718, 0.3639, 0.6623], ["O", 0.2034, 0.7351, 0.5712], ["O", 0.3077, 0.2174, 0.7778], ["O", 0.8711, 0.8644, 0.6631], ["Al", 0.6116, 0.6088, 0.5983], ["Al", 0.8914, 0.3599, 0.5295], ["O", 0.5435, 0.6823, 0.4752], ["O", 0.8917, 0.3978, 0.5937], ["Al", 0.4552, 0.1831, 0.3503], ["O", 0.235, 0.3336, 0.6334], ["O", 0.9001, 0.0125, 0.569], ["O", 0.2854, 0.9051, 0.4042], ["O", 0.492, 0.1731, 0.4146], ["Al", 0.8512, 0.0644, 0.5186], ["O", 0.6261, 0.9364, 0.6723], ["O", 0.1352, 0.4795, 0.3295], ["O", 0.0584, 0.0894, 0.3044], ["Al", 0.2517, 0.8586, 0.7923], ["Hf", 0.4397, 0.9114, 0.3599], ["Al", 0.9431, 0.9364, 0.3341], ["O", 0.6696, 0.5623, 0.3729], ["Al", 0.1666, 0.1456, 0.3561], ["O", 0.6629, 0.029, 0.7695], ["Al", 0.8635, 0.6221, 0.5995], ["Al", 0.0849, 0.3528, 0.3686], ["O", 0.1601, 0.7417, 0.839], ["O", 0.5982, 0.3434, 0.7514], ["O", 0.917, 0.0777, 0.4546], ["Al", 0.5205, 0.2503, 0.6901], ["Al", 0.0992, 0.798, 0.5923], ["O", 0.4829, 0.1169, 0.8055], ["O", 0.8904, 0.2229, 0.5107], ["O", 0.0434, 0.5265, 0.8032], ["O", 0.6923, 0.9498, 0.4972], ["Al", 0.7432, 0.7183, 0.3555], ["O", 0.5699, 0.3293, 0.3183], ["O", 0.0133, 0.9892, 0.7654], ["O", 0.6272, 0.9416, 0.3776], ["O", 0.8502, 0.0611, 0.8289], ["Al", 0.7641, 0.3081, 0.6317], ["Al", 0.9567, 0.6745, 0.3437], ["O", 0.7623, 0.8349, 0.7519], ["O", 0.7013, 0.537, 0.5808], ["Al", 0.4125, 0.5557, 0.4509], ["O", 0.1161, 0.719, 0.343], ["Hf", 0.3354, 0.7109, 0.7234], ["Al", 0.9726, 0.0011, 0.6994], ["O", 0.4454, 0.0511, 0.3232], ["Al", 0.0013, 0.4344, 0.7447], ["O", 0.5491, 0.9017, 0.2886], ["Al", 0.1917, 0.607, 0.8386], ["O", 0.4973, 0.3157, 0.8367], ["O", 0.7336, 0.1657, 0.4337], ["O", 0.4341, 0.3584, 0.6937], ["O", 0.6937, 0.7639, 0.5715], ["Al", 0.1401, 0.9415, 0.5037], ["O", 0.9432, 0.7872, 0.5847], ["O", 0.2725, 0.2898, 0.5244], ["O", 0.9748, 0.8849, 0.4853], ["Al", 0.7419, 0.6708, 0.8139], ["Al", 0.1765, 0.0728, 0.7574], ["Hf", 0.0478, 0.6807, 0.6981], ["Al", 0.1403, 0.7645, 0.4184], ["Al", 0.4783, 0.6396, 0.7999], ["O", 0.5192, 0.7494, 0.7476], ["O", 0.188, 0.5536, 0.899], ["Hf", 0.3987, 0.2479, 0.5044], ["O", 0.3481, 0.7282, 0.3411], ["O", 0.7248, 0.2451, 0.8342], ["O", 0.0455, 0.4912, 0.5178], ["Al", 0.6222, 0.4867, 0.4362], ["Al", 0.2821, 0.0017, 0.6258], ["Al", 0.1817, 0.4534, 0.6661], ["Al", 0.0, 0.6473, 0.813], ["O", 0.6045, 0.6589, 0.8369], ["Al", 0.5071, 0.1178, 0.5655], ["O", 0.1732, 0.4964, 0.6016], ["O", 0.2755, 0.5086, 0.4905], ["Al", 0.659, 0.8979, 0.7317], ["Al", 0.8737, 0.951, 0.7993], ["O", 0.0104, 0.631, 0.6191], ["Al", 0.8559, 0.8668, 0.5935], ["Al", 0.1405, 0.5095, 0.4654], ["Al", 0.7108, 0.4472, 0.3503], ["O", 0.5756, 0.3909, 0.4955], ["O", 0.5384, 0.111, 0.7033], ["Al", 0.4591, 0.3611, 0.7764], ["Al", 0.7662, 0.7199, 0.7014], ["O", 0.7279, 0.6008, 0.7523], ["O", 0.9396, 0.2073, 0.3622], ["O", 0.8327, 0.629, 0.6691], ["O", 0.9682, 0.7035, 0.4114], ["Al", 0.1865, 0.6269, 0.3533], ["Al", 0.9047, 0.2087, 0.7091], ["O", 0.2812, 0.0645, 0.4768], ["O", 0.2388, 0.9931, 0.7912], ["Hf", 0.4316, 0.617, 0.3161], ["O", 0.8284, 0.9774, 0.3041], ["Al", 0.3584, 0.1416, 0.8281], ["O", 0.0502, 0.3389, 0.6983], ["O", 0.4819, 0.9459, 0.4388], ["O", 0.2869, 0.0971, 0.8864], ["O", 0.4019, 0.8797, 0.7764], ["O", 0.9827, 0.7217, 0.7602], ["O", 0.6398, 0.1633, 0.6033], ["Al", 0.3962, 0.0268, 0.4489], ["O", 0.1694, 0.6315, 0.4226], ["Al", 0.9015, 0.2121, 0.4348], ["Al", 0.0876, 0.5686, 0.5786], ["O", 0.4289, 0.4561, 0.3138], ["O", 0.9598, 0.2382, 0.2528], ["O", 0.1562, 0.8607, 0.6552], ["Al", 0.7889, 0.1559, 0.8092], ["Al", 0.6342, 0.0756, 0.6611], ["O", 0.4704, 0.7971, 0.5552], ["O", 0.2032, 0.7656, 0.7383], ["O", 0.1428, 0.1075, 0.6925], ["O", 0.3301, 0.214, 0.3556], ["O", 0.8999, 0.2746, 0.768], ["Al", 0.6414, 0.9965, 0.4412], ["O", 0.3574, 0.5411, 0.3877], ["O", 0.1127, 0.7931, 0.4843], ["O", 0.8766, 0.0602, 0.7118], ["O", 0.4573, 0.5259, 0.5788], ["O", 0.0382, 0.3688, 0.4312], ["O", 0.6244, 0.7359, 0.3235], ["Al", 0.7528, 0.4876, 0.7128], ["Al", 0.6714, 0.8987, 0.3218], ["O", 0.1887, 0.2937, 0.3754], ["O", 0.4296, 0.2052, 0.5714], ["Al", 0.5202, 0.0302, 0.7635], ["Al", 0.6086, 0.2724, 0.8147], ["Al", 0.4641, 0.5223, 0.6993], ["O", 0.3735, 0.6173, 0.2472], ["O", 0.8588, 0.8254, 0.8402], ["O", 0.8206, 0.8597, 0.3908], ["O", 0.4001, 0.9755, 0.5969], ["O", 0.9016, 0.5984, 0.5319], ["O", 0.1349, 0.5622, 0.7026], ["Al", 0.7351, 0.4893, 0.519], ["Al", 0.3653, 0.8116, 0.5925], ["Al", 0.5909, 0.7911, 0.5253], ["O", 0.3572, 0.1424, 0.6636], ["O", 0.8447, 0.5994, 0.8422], ["Al", 0.9283, 0.707, 0.4778], ["O", 0.3599, 0.7756, 0.6566], ["O", 0.6867, 0.3852, 0.4116], ["O", 0.3356, 0.5445, 0.6916], ["O", 0.1801, 0.9605, 0.5692], ["O", 0.7546, 0.6058, 0.4707], ["O", 0.894, 0.7741, 0.3208], ["Al", 0.3582, 0.3861, 0.3718], ["O", 0.4485, 0.4265, 0.4315], ["H", 0.5163, 0.8792, 0.2546], ["H", 0.966, 0.3181, 0.2591], ["H", 0.2985, 0.5557, 0.2299], ["H", 0.5248, 0.3685, 0.3028], ["H", 0.8517, 0.8332, 0.8765], ["H", 0.3179, 0.1598, 0.9128], ["H", 0.1293, 0.5549, 0.9229], ["H", 0.8227, 0.5584, 0.8751]]}, "definitions": "The barrier for holes is the channel's valence edge less the insulator's, and that for electrons is the insulator's conduction edge less the channel's. By our own rule, the glass's valence edge passes over one filled level for every 20 anions, which in oxides usually puts it 0.2 to 0.7 eV under the highest, and with nitrogen can put it further. Its conduction edge passes over up to as many empty levels that are spread over fewer than ten atoms.", "run_times": ["r²SCAN and HSE06 on the channel in our DFT code, 2 runs (3 to 12 atoms): 17 to 235 s each on 16 vCPUs (AMD EPYC, Intel Xeon).", "melt, quench and vibrations of the glass with PET-MAD, 6 runs (120 atoms): 1,011 to 3,952 s each on 4 vCPUs (AMD EPYC, Intel Xeon).", "r²SCAN relaxation of the glass in our DFT code, 6 runs (120 atoms): 106 to 282 s each on 16 vCPUs (AMD EPYC, Intel Xeon).", "levels of the glass in our DFT code, once with HSE06 and twice with dielectric-dependent PBE0, 6 runs (120 atoms): 231 to 403 s each on 16 vCPUs (AMD EPYC, Intel Xeon).", "melt and quench of the film with PET-MAD, 16 runs (175 atoms): 2,437 to 3,177 s each on 4 vCPUs (AMD EPYC).", "relaxation of the sheet on the film with PET-MAD and D3, 16 runs (211 atoms): 517 to 1,259 s each on 4 vCPUs (AMD EPYC).", "r²SCAN+rVV10 relaxation of the stack in our DFT code, 16 runs (211 atoms): 103 to 193 s each on 16 vCPUs (AMD EPYC, Intel Xeon)."]}